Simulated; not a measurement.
{"formula": "NbSe2", "space_group": "P6_3/mmc", "property": "dilute substitutional solute", "of": {"solute": "W"}, "method": {"name": "r²SCAN+rVV10 supercell, relaxed in a fixed cell and corrected for its strain", "program": "dft", "known_error": "In pure non-magnetic metals, plain r²SCAN missed 22 measured heats of solution by 0.13 eV on average and up to 0.5, 32 changes of volume by 0.6 Å³ and up to 3.8, with transition metals' the worst, and 18 bindings with a vacancy by 0.07 eV and up to 0.2, and all three heats at saturation were 0.3 to 0.7 eV too high; no compound was checked; no magnet was checked in this functional."}, "notes": ["One atom of W took the place of one of Nb or Se in a ferromagnetic supercell of 54 atoms that repeats every 10.4 Å, and the atoms were relaxed in the fixed cell. Each of two unlike sites was calculated.", "The remaining notes are on the crystal's structure and ground state.", "r²SCAN+rVV10 can give a metal moments that are too large, or that the real one lacks, and can choose the wrong order."], "caution": "Some of these results are doubtful; see the notes after them.", "structure": {"cell": {"a": 3.475, "c": 12.811}, "sites": [["Nb", "2b", 0, 0, 0.25], ["Se", "4f", "1/3", "2/3", 0.12]], "relaxed_in": "r²SCAN+rVV10", "starting_structure": "a measured one from the Crystallography Open Database"}, "values": {"replaces": "Nb", "heat_of_solution_from_its_element_eV": -1.27, "chemical_potential_of_the_replaced_atom_for_that_heat_from_its_element_eV": -2.67, "heat_of_solution_at_saturation_eV": 0.22, "change_of_volume_Å3_per_solute_atom": -5.4, "solute_moment_μB": -0.1}, "ground_state": {"method": "r²SCAN+rVV10", "program": "dft", "energy_above_hull_meV_per_atom": 0, "magnetic_order": "ferromagnetic", "kind_of_order_is_decided_in_this_method": false}, "notes_on_the_results": {"notes": ["Its heat of solution on Nb is −1.27 eV, counted from bcc W (space group Im-3m), so dissolving it gives off heat. That is for the growth of the host that favours the solute most, with a chemical potential, counted from the element at 0 K, of −2.67 eV for Nb, in equilibrium with solid NbSe₃ from the Materials Project. The heat would be 3.92 eV on Se, in the growth that favours each. So those differences needn't be site preferences. The W prefers the site of Nb to that of Se by 5.73 eV where the host is grown poorest in Nb, and the site of Nb to that of Se by 4.12 eV where it is poorest in Se. At saturation the heat on Nb is 0.22 eV, with chemical potentials, counted from the elements at 0 K, of −0.20 eV for W and −1.39 eV for Nb, in equilibrium with solid WSe₂ from the Materials Project. The higher the heat at saturation, the less dissolves.", "With the W on Nb, relaxing moves the nearest atoms: 6 Se by 0.05 Å inwards. The W stays on the site, and as nearest neighbours has 6 Se at 2.56 Å. By the cell's stress and the host's bulk modulus, each atom of W would shrink the crystal by 5.4 Å³, or 24% of a mean atom's volume. The W has a moment of 0.12 μB, against the host's. It changes the crystal's net moment by −3.06 μB.", "On Se the W would change the volume by −10.9 Å³, ends 1.27 Å off the site, has a moment of 0.38 μB against the host's, and has 3 Se at 2.51 to 2.76 Å and 2 Nb at 2.65 Å.", "No site between the atoms was calculated. Each cell was relaxed again after the W had been pushed 0.3 Å off its place, so that no symmetry could hold it. That lowered the cell's energy by 0.55 eV for the lone W on Se, and the results above are for that form. A lower form may still have been missed. Zero-point motion and the entropy of vibrations are left out.", "The remaining notes are on the crystal's structure and ground state.", "The magnetic order is undecided, since the lowest states are too close to rank with confidence.", "The gap depends on the order: in r²SCAN+rVV10 and on the same k-points, another state, with opposed spins and no net moment, has a gap of 0.22 eV."]}, "run_times": {"this_property": ["Choice of a supercell: 4 s on 16 vCPUs (AMD EPYC).", "r²SCAN+rVV10 single point, 12 runs (spin-polarised): from 12 s (6 atoms, 1,620 k-points) to 14 min (54 atoms, 180 k-points) on 16 vCPUs (AMD EPYC), summing to 35 min.", "r²SCAN+rVV10 relaxation in a fixed cell, 7 runs (54 atoms, 3×3×3 k-mesh, spin-polarised): from 85 s (4 steps) to 19 min (20 steps) on 16 vCPUs (AMD EPYC), summing to 36 min.", "Together these used 19 vCPU-hours.", "Its runs, timed or not, include those on the perfect crystal, but not any shared ones behind its elements' energies and its competing phases."]}}